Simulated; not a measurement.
{"formula": "LiZnPdF6", "space_group": "P4_2nm", "property": "band gap", "method": {"name": "HSE06, without phonons or spin–orbit coupling", "program": "dft", "known_error": "In our one test on a magnet of a 4d or 5d metal HSE06's gap was about 2 eV wider than the measured one, and in 44 magnetic insulators of 3d metals it missed by 0.7 eV on average."}, "notes": ["The least direct gap is taken within one spin.", "The remaining notes are on the crystal's structure and ground state.", "r²SCAN can choose the wrong magnetic order, or give one to a crystal that really has none."], "caution": "The crystal's structure or ground state is in some doubt; see the notes after the results.", "values": {"band_gap_eV": 2.31, "gap_type": "indirect", "valence_top_at": "X", "conduction_bottom_at": "A", "least_direct_gap_eV": 2.37, "least_direct_gap_at": "A", "sizes_of_the_largest_moments_within_atomic_spheres_μB": {"Pd": 0.62}}, "structure": {"cell": {"a": 4.61, "c": 9.623}, "sites": [["Li", "2a", 0, 0, 0], ["Zn", "2a", 0, 0, 0.3433], ["Pd", "2a", 0, 0, 0.6722], ["F", "4c", 0.201, 0.201, 0.5039], ["F", "4c", 0.1998, 0.1998, 0.8406], ["F", "4c", 0.2027, 0.2027, 0.1735]], "relaxed_in": "r²SCAN", "starting_structure": "a calculated one from the Alexandria database"}, "ground_state": {"method": "r²SCAN", "program": "dft", "energy_above_hull_meV_per_atom": 26, "band_gap_eV": 0.61, "magnetic_order": "ferromagnetic", "kind_of_order_is_decided_in_this_method": false}, "notes_on_the_results": {"notes": ["Both edges belong to the majority spin.", "The remaining notes are on the crystal's structure and ground state.", "The magnetic order is undecided, since the lowest states are too close to rank with confidence."]}, "run_times": {"this_property": ["HSE06 single point with band energies (18 atoms, 75 k-points, bands at 5 k-points, spin-polarised): 85 s on 16 vCPUs (Intel Xeon)."]}}